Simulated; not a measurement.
{"formula": "Gd2Si2O7", "space_group": "P2_1/c", "property": "band gap", "method": {"name": "HSE06, without phonons or spin–orbit coupling", "program": "dft"}, "notes": ["HSE06 with spin–orbit coupling isn't set up here for magnets.", "Coordinates of k are in the reciprocal axes of the conventional cell.", "The remaining notes are on the crystal's structure and ground state.", "The measured crystal that matches it was made under high pressure, and may be only metastable at normal pressure.", "A real form can lie above another if it is made at high pressure or temperature. DFT can also misrank two forms, as r²SCAN puts rutile above anatase, and hcp Co above bcc.", "r²SCAN can choose the wrong magnetic order, or give one to a crystal that really has none."], "caution": "The crystal's structure or ground state is in some doubt; see the notes after the results.", "structure": {"cell": {"a": 6.56, "b": 6.658, "c": 12.55, "beta": 107.78}, "sites": [["Gd", "4e", 0.0284, 0.1084, 0.3625], ["Gd", "4e", 0.3481, 0.1781, 0.1545], ["Si", "4e", 0.2099, 0.5767, 0.3893], ["Si", "4e", 0.3966, 0.6739, 0.085], ["O", "4e", 0.0034, 0.7219, 0.3327], ["O", "4e", 0.1619, 0.1079, 0.96], ["O", "4e", 0.2241, 0.0114, 0.5487], ["O", "4e", 0.2898, 0.6686, 0.6503], ["O", "4e", 0.2975, 0.5093, 0.2873], ["O", "4e", 0.3743, 0.0901, 0.341], ["O", "4e", 0.4075, 0.7168, 0.4683]], "relaxed_in": "r²SCAN", "starting_structure": "a measured one from the Crystallography Open Database"}, "values": {"band_gap_eV": 6.44, "gap_type": "direct", "valence_top_at": "zone-boundary point k = (0.5, 0, 0)", "conduction_bottom_at": "zone-boundary point k = (0.5, 0, 0)", "least_direct_gap_eV": 6.44, "band_gap_with_spin_orbit_eV": null}, "ground_state": {"method": "r²SCAN", "program": "dft", "energy_above_hull_meV_per_atom": 12, "band_gap_eV": 4.52, "magnetic_order": "ferrimagnetic", "kind_of_order_is_decided_in_this_method": false}, "notes_on_the_results": {"notes": ["Both edges belong to the spin of the positive moments.", "The remaining notes are on the crystal's structure and ground state.", "The crystal lies 12 meV per atom above another structure of this formula, a measured one (COD 8103805) in space group P-1.", "The magnetic order is undecided, since the lowest states are too close to rank with confidence. Its opposed Gd moments are equal, as in an antiferromagnet, and it counts as ferrimagnetic only because no symmetry relates their sites."], "on_the_method": {"known_error": "In our tests on 19 crystals other than halides to which it gave over 6 eV, HSE06 missed the measured gap, mostly an edge of absorption, by 0.65 eV on average, and was usually too narrow."}}, "run_times": {"this_property": ["HSE06 single point with band energies (44 atoms, 12 k-points, bands at 1 k-point, spin-polarised): 4.6 min on 16 vCPUs (AMD EPYC)."]}}